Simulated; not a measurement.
{"formula": "CsH3As4O12", "space_group": "P1", "property": "relaxed structure and formation energy", "method": {"name": "r²SCAN", "program": "dft", "known_error": "On oxides and halides in our tests, it missed measured formation enthalpies by 0.07 eV per atom and volumes by 1% on average. Its competing phases and elements may have used any of our builds. Put on one zero, their energies agreed within 0.13 meV per atom in nine of ten, but about one magnetic run in fifty ended in another state."}, "notes": ["A learned potential took the relaxation's first steps, and DFT finished it. No distortion of lower symmetry was looked for, except any that an order of spins or orbitals brings, so the crystal may be unstable against one.", "The hull is built from a list of measured and predicted phases of these elements, in the same method. Most of those were relaxed by a learned potential and then loosely by DFT, which in a few left the potential's cell as it was.", "A label such as H1 counts that element's sites, in the structure's order.", "The formation energy is relative to bcc Cs, H₂ molecules, black As (not its usual form) and O₂ molecules.", "Our list of phases has no other structure of this formula, so none was compared.", "The gap in r²SCAN is typically 20 to 30% too narrow, by our tests."], "values": {"formation_energy_eV_per_atom": -1.327, "energy_above_hull_meV_per_atom": 0, "cohesive_energy_eV_per_atom": 3.99, "band_gap_eV": 3.83, "gap_is_direct": false, "least_direct_gap_eV": 3.85, "density_g_per_cm3": 3.88, "volume_Å3_per_atom": 13.44, "magnetic_order": "none", "dimensions_of_bonding": 3, "is_polar": true, "nearest_neighbours_Å": {"H–O": 0.98, "As–O": 1.64, "Cs–O": 3.07}, "neighbours": {"Cs": "10 O at 3.07 to 3.43 Å [2 more O at 3.93 to 3.95 Å]", "H1 and H2": "1 O at 0.98 Å, facing 1 O at 1.85 to 1.86 Å (O–H···O 170 to 172°)", "H3": "1 O at 1.05 Å, facing 1 O at 1.44 Å (O–H···O 178°)", "As1 and As4": "4 O at 1.64 to 1.72 Å [AsO₄ tetrahedron, angles 104 to 116°]", "As2 and As3": "6 O at 1.76 to 1.95 Å [AsO₆ octahedron, uneven bonds, angles 82 to 94°]", "O1, O5 and O12": "2 As at 1.71 to 1.91 Å (119 to 132° apart)", "O2": "1 H at 1.44 Å (bonded to another atom), 1 As at 1.64 Å and 1 Cs at 3.07 Å", "O3, O4 and O9": "2 As at 1.71 to 1.85 Å (97 to 120° apart) and 1 Cs at 3.08 to 3.43 Å", "O6 and O7": "1 H at 0.98 Å, 1 As at 1.76 Å and 2 Cs at 3.14 to 3.42 Å", "O8": "2 As at 1.70 and 1.95 Å (115° apart)", "O10": "2 As at 1.69 and 1.90 Å (118° apart) and 1 Cs at 3.07 Å", "O11": "1 H at 1.05 Å, 1 As at 1.69 Å and 1 Cs at 3.15 Å"}, "lowest_mixture_of_other_formulas": [{"formula": "H5As3O10", "space_group": "P-1", "share_of_atoms": 0.45, "formation_energy_eV_per_atom": -1.16, "structure_is_from": "the Materials Project"}, {"formula": "CsAs3O8", "space_group": "C2/c", "share_of_atoms": 0.3, "formation_energy_eV_per_atom": -1.452, "structure_is_from": "the Materials Project"}, {"formula": "CsHAs2O6", "space_group": "P2_1/c", "share_of_atoms": 0.25, "formation_energy_eV_per_atom": -1.467, "structure_is_by_analogy": true}], "energy_above_that_mixture_meV_per_atom": -2}, "structure": {"cell": {"a": 5.211, "b": 7.187, "c": 8.013, "alpha": 114.93, "beta": 94.51, "gamma": 95.14}, "sites": [["Cs", "1a", -0.0051, -0.0024, -0.0009], ["H", "1a", 0.4665, 0.0279, 0.6833], ["H", "1a", 0.5147, 0.956, 0.3171], ["H", "1a", 0.9671, 0.5163, 0.0232], ["As", "1a", 0.1407, 0.3624, 0.6929], ["As", "1a", 0.3886, 0.6744, 0.5587], ["As", "1a", 0.5905, 0.3085, 0.4472], ["As", "1a", 0.8358, 0.6223, 0.3182], ["O", "1a", 0.1028, 0.7601, 0.4737], ["O", "1a", 0.0926, 0.3577, 0.8911], ["O", "1a", 0.2076, 0.6135, 0.7236], ["O", "1a", 0.3094, 0.4101, 0.3821], ["O", "1a", 0.4038, 0.2376, 0.6127], ["O", "1a", 0.4773, 0.927, 0.735], ["O", "1a", 0.5013, 0.058, 0.267], ["O", "1a", 0.5774, 0.7503, 0.3911], ["O", "1a", 0.6752, 0.5764, 0.6193], ["O", "1a", 0.7733, 0.3704, 0.2771], ["O", "1a", 0.874, 0.6342, 0.1157], ["O", "1a", 0.8805, 0.2255, 0.5255]], "relaxed_in": "r²SCAN", "before_relaxation": {"source": "a guess, made by putting other elements into another crystal's structure, and relaxing or resizing it with learned potentials", "space_group": "P1", "cell": {"a": 5.217, "b": 7.207, "c": 7.998, "alpha": 115.53, "beta": 95.6, "gamma": 94.99}, "sites": [["Cs", "1a", 0, 0, 0], ["H", "1a", 0.4665, 0.0288, 0.6828], ["H", "1a", 0.5188, 0.956, 0.3215], ["H", "1a", 0.9643, 0.5154, 0.0218], ["As", "1a", 0.1507, 0.3683, 0.6978], ["As", "1a", 0.388, 0.6737, 0.5573], ["As", "1a", 0.5926, 0.3096, 0.4497], ["As", "1a", 0.8276, 0.6174, 0.3145], ["O", "1a", 0.0989, 0.7579, 0.4721], ["O", "1a", 0.1077, 0.3673, 0.8982], ["O", "1a", 0.2151, 0.6182, 0.7266], ["O", "1a", 0.306, 0.4064, 0.3815], ["O", "1a", 0.4122, 0.2433, 0.6181], ["O", "1a", 0.4805, 0.9292, 0.735], ["O", "1a", 0.5004, 0.0557, 0.2698], ["O", "1a", 0.571, 0.7459, 0.3882], ["O", "1a", 0.6798, 0.5803, 0.6211], ["O", "1a", 0.7661, 0.3661, 0.2745], ["O", "1a", 0.8572, 0.6259, 0.1098], ["O", "1a", 0.8863, 0.2285, 0.5281]]}}, "notes_on_the_results": {"notes": ["Through their 4 O, As1 and As4 each share corners with 3 As (As–O–As 115 to 132°). Through their 6 O, As2 and As3 each share an edge with 1 As, and corners with 3 As (As–O–As 115 to 132°). That count leaves out Cs.", "No moments survive from a start with parallel spins.", "The band gap is indirect, from the zone-boundary point k = (0, 0.5, 0) to Γ. The least direct gap lies at Γ. Here k is in the reciprocal axes of the conventional cell."]}, "run_times": {"relaxation_and_ground_state": ["The learned potential PET-MAD, first guess at the structure, which DFT may not use (20 atoms): 17 s on 4 vCPUs (AMD EPYC).", "r²SCAN single point, 2 runs (20 atoms): 15 s (45 k-points, spin-polarised) and 21 s (160 k-points) on 16 vCPUs (AMD EPYC).", "r²SCAN relaxation (20 atoms, 45 k-points, 8 steps): 12 s on 16 vCPUs (AMD EPYC).", "r²SCAN single point with band energies, 2 runs (20 atoms, 45 k-points): 10 s (bands at 29 k-points) and 22 s (bands at 149 k-points) on 16 vCPUs.", "Together these used 22 vCPU-minutes."]}}